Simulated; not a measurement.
{"formula": "Y5Ir3", "space_group": "P6_3/mcm", "property": "surface energy and work function", "of": {"face": "(1 0 -1 0)", "terminations": ["Y, with Y at 0.51 Å and Ir at 0.90 Å beneath it as cut", "YIr, with Y at 1.89 Å beneath it as cut"]}, "method": {"name": "r²SCAN on a slab", "program": "dft", "known_error": "In our r²SCAN tests, work functions were 0.2 eV too low on average and up to 0.7 (37 faces of 16 crystals), and five elements' mean surface energies within 21% of measurement; compounds' are untested."}, "notes": ["The surface stress is rough: in our test on one face of a metal, it went from 0.8 to 1.9 N/m with the mesh and the thickness.", "The cut breaks 15.4 Y–Ir (2.85 to 3.01 Å) and 7.7 Y–Y (3.48 Å) bonds per nm², for the two new faces together.", "The slab's two sides differ, so its energy and stress are their means, and any pair of numbers is in the order of the terminations.", "The slab is bare and stoichiometric. A learned potential (PET-OMat) chose its cut and starting positions, from which r²SCAN relaxed it, with its middle held. A reconstruction may have been missed, and no other thickness was tried.", "The values leave out spin–orbit coupling.", "The remaining notes are on the crystal's structure and ground state.", "A real form can lie above another if it is made at high pressure or temperature. DFT can also misrank two forms, as r²SCAN puts rutile above anatase, and hcp Co above bcc."], "structure": {"cell": {"a": 8.307, "c": 6.257}, "sites": [["Y", "4d", "1/3", "2/3", 0], ["Y", "6g", 0.2625, 0, 0.25], ["Ir", "6g", 0.6117, 0, 0.25]], "relaxed_in": "r²SCAN", "starting_structure": "a calculated one from the Materials Project", "slab": {"atoms": 32, "thickness_A": 14.4, "surface_cell": {"a": 6.26, "b": 8.31, "gamma": 90.0}}}, "values": {"mean_surface_energy_J_per_m2": 1.25, "work_function_eV": [3.26, 3.09], "mean_tensile_surface_stress_averaged_over_directions_N_per_m": 1.2, "outer_atoms_move_out_from_slab_middle_A": [{"Y": -0.06}, {"Ir": -0.21, "Y": 0.05}]}, "ground_state": {"method": "r²SCAN", "program": "dft", "energy_above_hull_meV_per_atom": 49, "magnetic_order": "none"}, "notes_on_the_results": {"notes": ["The remaining notes are on the crystal's structure and ground state.", "The crystal lies 49 meV per atom above another structure of this formula, one from the Materials Project in space group P4/ncc."]}, "run_times": {"this_property": ["The learned potential PET-OMat, first guess at the structure, which DFT may not use (16 atoms): 7 s on 4 vCPUs (Intel Xeon).", "The learned potential PET-OMat, screening and relaxations of candidate slabs, 4 runs: from 50 s (at most 112 atoms, 1 face) to 5.8 min (at most 112 atoms, 12 faces) on 16 vCPUs (AMD EPYC), summing to 11 min.", "r²SCAN relaxation in a fixed cell, 2 runs (cell with vacuum): 27 s (32 atoms, 25 k-points, 4 steps) and 1.9 min (64 atoms, 15 k-points, 6 steps) on 16 vCPUs (AMD EPYC).", "r²SCAN relaxation in a fixed cell (32 atoms, 30 k-points, cell with vacuum, 4 steps): 2.4 min on 4 vCPUs (Intel Xeon 6975P-C).", "r²SCAN relaxation in a fixed cell (64 atoms, 15 k-points, cell with vacuum, 6 steps): 6 s on one H100 GPU.", "r²SCAN single point (64 atoms, 28 k-points, cell with vacuum): 6 s on one H100 GPU.", "r²SCAN single point, 3 runs: from 51 s (32 atoms, 308 k-points) to 1.8 min (64 atoms, 28 k-points, cell with vacuum) on 16 vCPUs (AMD EPYC), summing to 4.2 min.", "r²SCAN single point, 4 runs: from 62 s (16 atoms, 539 k-points) to 6.2 min (32 atoms, 49 k-points, cell with vacuum) on 4 vCPUs, summing to 11 min.", "Together these used 5.5 vCPU-hours and 12 s of an H100.", "These runs were for 4 cuts of its faces together."]}}